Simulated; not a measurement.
{"formula": "Rb8Au2HgO", "space_group": "P-1", "property": "relaxed structure and formation energy", "method": {"name": "r²SCAN", "program": "dft", "known_error": "On alloys and other crystals with few anions or none in our tests, it missed measured formation enthalpies by 0.05 eV per atom and volumes by 1.5% on average. Its competing phases and elements may have used any of our builds. Put on one zero, their energies agreed within 0.13 meV per atom in nine of ten, but about one magnetic run in fifty ended in another state."}, "notes": ["The values with spin–orbit coupling rest on a further run, with no atom moved. All the others leave it out.", "The hull is built from a list of measured and predicted phases of these elements, in the same method. Most of those were relaxed by a learned potential and then loosely by DFT, which in a few left the potential's cell as it was.", "In our tests the cohesive energies of 22 transition metals missed by 0.4 eV per atom on average, and a compound carries its elements' errors in proportion.", "The states at the Fermi level are averaged over about 0.1 eV.", "A label such as Rb1 counts that element's sites, in the structure's order.", "The formation energy is relative to bcc Rb, fcc Au, solid Hg and O₂ molecules.", "Our list of phases has no other structure of this formula, so none was compared."], "values": {"formation_energy_eV_per_atom": -0.378, "energy_above_hull_meV_per_atom": 58, "cohesive_energy_eV_per_atom": 1.72, "band_gap_eV": 0.0, "states_at_fermi_level_per_eV_per_atom": 0.35, "unenhanced_sommerfeld_coefficient_mJ_per_K2_per_mol_of_atoms": 0.83, "density_g_per_cm3": 3.82, "volume_Å3_per_atom": 46.84, "magnetic_order": "none", "formation_energy_with_spin_orbit_eV_per_atom": -0.369, "band_gap_with_spin_orbit_eV": 0.0, "states_at_fermi_level_with_spin_orbit_per_eV_per_atom": 0.31, "dimensions_of_bonding": 3, "is_polar": false, "nearest_neighbours_Å": {"Rb–O": 2.74, "Au–Au": 2.85, "Rb–Hg": 3.48, "Rb–Au": 3.53}, "neighbours": {"Rb1": "1 O at 2.77 Å, 2 Au at 3.57 and 3.65 Å, 6 Rb at 3.85 to 4.49 Å and 1 Hg at 4.44 Å", "Rb2": "1 O at 2.83 Å, 2 Au at 3.53 and 3.59 Å, 1 Hg at 3.57 Å and 8 Rb at 3.64 to 4.81 Å", "Rb3": "2 Au at 3.69 and 3.73 Å, 8 Rb (1 at 3.88 and 7 at 4.42 to 4.77 Å) and 1 Hg at 4.08 Å", "Rb4": "1 O at 2.74 Å, 1 Hg at 3.48 Å, 1 Au at 3.53 Å and 6 Rb at 3.64 to 4.51 Å", "Au": "1 Au at 2.85 Å and 7 Rb at 3.53 to 3.73 Å", "Hg": "6 Rb (2 at 3.48, 2 at 3.57 and 2 at 4.08 Å)", "O": "6 Rb (2 at 2.74, 2 at 2.77 and 2 at 2.83 Å) [ORb₆ octahedron, angles 82 to 98°]"}, "lowest_mixture_of_other_formulas": [{"formula": "Rb9O2", "space_group": "P2_1/m", "share_of_atoms": 0.458, "formation_energy_eV_per_atom": -0.607, "structure_is_from": "the Materials Project"}, {"formula": "Rb2AuHg", "space_group": "Amm2", "share_of_atoms": 0.333, "formation_energy_eV_per_atom": -0.304, "structure_is_from": "OQMD"}, {"formula": "Rb5Au4", "space_group": "P2_1/c", "share_of_atoms": 0.188, "formation_energy_eV_per_atom": -0.299, "structure_is_by_analogy": true}, {"formula": "Rb", "share_of_atoms": 0.021}], "energy_above_that_mixture_meV_per_atom": 58}, "structure": {"cell": {"a": 7.741, "b": 8.25, "c": 8.995, "alpha": 90.49, "beta": 100.82, "gamma": 94.82}, "sites": [["Rb", "2i", 0.1722, 0.7393, 0.4244], ["Rb", "2i", 0.2119, 0.2074, 0.3437], ["Rb", "2i", 0.2847, 0.6096, 0.9767], ["Rb", "2i", 0.2698, 0.0884, 0.7376], ["Au", "2i", 0.4527, 0.4717, 0.644], ["Hg", "1a", 0, 0, 0], ["O", "1b", 0, 0, 0.5]], "relaxed_in": "r²SCAN", "before_relaxation": {"source": "a calculated one from the Alexandria database", "space_group": "P-1", "cell": {"a": 7.739, "b": 8.352, "c": 9.26, "alpha": 90.59, "beta": 100.95, "gamma": 95.08}, "sites": [["Rb", "2i", 0.1634, 0.733, 0.4228], ["Rb", "2i", 0.2146, 0.2051, 0.3439], ["Rb", "2i", 0.2765, 0.6016, 0.9734], ["Rb", "2i", 0.2784, 0.0793, 0.7349], ["Au", "2i", 0.4497, 0.4704, 0.6429], ["Hg", "1a", 0, 0, 0], ["O", "1b", 0, 0, 0.5]]}}, "notes_on_the_results": {"notes": ["DFT reaches this structure both by itself and after a learned potential has taken the relaxation's first steps. No distortion of lower symmetry was looked for, except any that an order of spins or orbitals brings, so the crystal may be unstable against one.", "The relaxation ended with a net 0.21 μB in its cell of 12 atoms, which counts as only a trace, so the final run had no spin."]}, "run_times": {"relaxation_and_ground_state": ["The learned potential PET-MAD, first guess at the structure, which DFT may not use (12 atoms): 15 s on 4 vCPUs (AMD EPYC).", "r²SCAN single point, 4 runs (12 atoms): from 5 s (72 k-points, light settings) to 29 s (3×3×3 k-mesh, spin-polarised) on 16 vCPUs, summing to 87 s.", "r²SCAN relaxation, 3 runs (12 atoms): from 16 s (30 k-points, 4 steps) to 86 s (72 k-points, spin-polarised, 8 steps) on 16 vCPUs, summing to 2.5 min.", "r²SCAN single point with band energies (12 atoms, 80 k-points, bands at 196 k-points): 36 s on 16 vCPUs (Intel Xeon).", "r²SCAN single point with density of states (12 atoms, 36 k-points, 288-point k-mesh for the density of states): 33 s on 16 vCPUs (Intel Xeon).", "r²SCAN+SOC single point with density of states (12 atoms, 36 k-points, 288-point k-mesh for the density of states): 2.8 min on 16 vCPUs (Intel Xeon).", "Together these used 2.1 vCPU-hours."]}}